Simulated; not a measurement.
{"formula": "NaBiO2", "space_group": "C2/c", "property": "band gap under pressure", "method": {"name": "r²SCAN, from cells of slightly less and more volume with the shape and atoms relaxed, at 0 K", "program": "dft", "known_error": "In our tests of r²SCAN on nine mostly stiff crystals without moments, the gap's dE/d ln V was on average 1.0 eV from the measured one and its dE/dP 7 meV per GPa, though a soft crystal's error per GPa can be many times that."}, "notes": ["The slopes leave out spin–orbit coupling, which can change them.", "The remaining notes are on the crystal's structure and ground state.", "The gap in r²SCAN is typically 20 to 30% too narrow, by our tests."], "structure": {"cell": {"a": 7.374, "b": 7.223, "c": 5.883, "beta": 127.64}, "sites": [["Na", "4e", 0, 0.1275, 0.25], ["Bi", "4e", 0, 0.6182, 0.25], ["O", "8f", 0.2114, 0.4237, 0.249]], "relaxed_in": "r²SCAN", "starting_structure": "a measured one from the Crystallography Open Database"}, "values": {"gap_slope_with_pressure_meV_per_GPa": -89.5, "gap_slope_with_log_volume_eV": 3.75, "least_direct_gap_slope_with_log_volume_eV": 3.75, "hydrostatic_bulk_modulus_GPa": 41.9}, "ground_state": {"method": "r²SCAN", "program": "dft", "energy_above_hull_meV_per_atom": 0, "band_gap_eV": 1.53, "band_gap_with_spin_orbit_eV": 1.55, "magnetic_order": "none"}, "notes_on_the_results": {"notes": ["With 2% less and more volume (steps of 0.02 in ln V), and the shape and atoms relaxed, the pressure changes by +0.90 and −0.77 GPa, which is a bulk modulus of 41.9 GPa. Each 1% of volume changes a by 0.35%, b by 0.64% and c by 0.12%, and the angles too.", "The r²SCAN gap changes by −76 meV when squeezed and by +74 meV when stretched, so dE/d ln V is 3.75 eV and dE/dP is −89.5 meV per GPa.", "The gap stays direct, so the least direct gap has nearly the same slope."]}, "run_times": {"this_property": ["r²SCAN relaxation in a fixed cell, 9 runs (8 atoms, 294 k-points): from 8 s (2 steps) to 28 s (5 steps) on 16 vCPUs (AMD EPYC), summing to 1.8 min.", "r²SCAN single point with band energies, 3 runs (8 atoms, 75 k-points, bands at 63 k-points): 8 s each on 4 vCPUs (AMD EPYC), summing to 24 s.", "Together these used 30 vCPU-minutes."]}}